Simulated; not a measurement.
{"title": "Later ligand exchange, on amorphous SiO₂ with 4.1 OH per nm²: first Hf(OMe)₄ monomer binds at O–H and loses OMe as MeOH; and in this step the grafted group loses OMe as MeOH to another O–H", "sort": "later ligand exchange", "process": "Steps of this sort occur in a precursor's half-cycle of atomic layer deposition. These molecules and this surface are one of many combinations that were calculated for comparison, and need not be a working process.", "equation": "O–H* + O–Hf(OMe)₃* → (O)₂Hf(OMe)₂* + MeOH", "notation": "A star marks what is bound to the surface. The atoms before a grafted atom count the surface's hydrogens that its ligands have taken, and it may be bonded to more. OMe is methoxo.", "surface": "amorphous SiO₂ with 4.1 OH per nm², carrying the product of O–H* + Hf(OMe)₄ → O–Hf(OMe)₃* + MeOH. Its Hf atom is bonded to one O and two OH of the face's own", "molecules": ["Hf(OMe)₄, tetramethoxohafnium", "MeOH, methanol"], "series": [{"series": "on several surfaces: first Hf(OMe)₄ monomer binds at X–H and loses OMe as MeOH; and in this step the grafted group loses OMe as MeOH to another X–H", "what_changes": "the surface", "here": "amorphous SiO₂ with 4.1 OH per nm²"}, {"series": "on amorphous SiO₂ with 4.1 OH per nm²: first M(OMe)₄ binds at O–H and loses OMe as MeOH; and in this step the grafted group loses OMe as MeOH to another O–H", "what_changes": "the central atom M", "here": "Hf"}, {"series": "on amorphous SiO₂ with 4.1 OH per nm²: first HfL₄ binds at O–H and loses L as HL; and in this step the grafted group loses L as HL to another O–H", "what_changes": "the ligand L", "here": "OMe"}], "method": {"slab": "The slab was cut from a glass that the learned potential PET-MAD-S 1.6 quenched from the melt, and that r²SCAN+rVV10 relaxed to zero stress. Its lower part is held, and the cut bonds there are capped with H or OH. That potential chose which silanols to condense, and annealed the top, and r²SCAN+rVV10 then chose among several forms. This is one patch of 1.5 nm² of one glass, whose sites differ from each other and from other patches'. It has strained small rings, and hollows about 5 Å deep. The first exchange was kept to silanols with another Si's within 3.2 Å, so that a second is in reach. For this record DFT relaxed all but the 34 held atoms of the slab's 116 (HfSi₂₉C₃H₂₀O₆₃), in a periodic cell of 12.05 by 12.04 Å at 91° (1.45 nm²) that is 27.5 Å high.", "dft": "Plane-wave PAW DFT in our DFT code, with a cutoff of 540 eV (around which the plane waves fade out), the Γ point alone, Gaussian smearing of 0.01 eV and a dipole correction. Each gas is one molecule in a box, at the same cutoff. Structures were converged on r²SCAN+rVV10's own forces, to 0.03 eV/Å unless a doubt says otherwise, by our optimiser, in which a learned potential only chooses the next point. Each energy is then a single point with a search for lower electronic states, magnetic ones included. The values in HSE06-D3(BJ), rev-vdW-DF2, RPBE and ωB97M-V are such single points on r²SCAN+rVV10's structures, and not those methods' own minima or saddles. RPBE has no dispersion term, so can put a state that dispersion binds, as it does a large adsorbed molecule, far too high.", "search": "Paths were searched with the potential PET-MAD (PET-MAD-S 1.6, learned from r²SCAN without spin), with D3(BJ) added. From 12 choices of reacting atoms it relaxed 224 poses with the bonds half made, tried to climb from 32 of them to saddles, and drove the bonds from 20 other starts, and found 47 paths, repeats included. The choices were of these sorts: at an OH bonded to one Hf and one Si, with that group's own hydrogen; at an OH bonded to one Si, with that group's own hydrogen. A second learned potential made 192 further searches for saddles. The path that is given began as the second potential's proposal. 9 of the lowest paths were then tried in DFT. The record gives one that runs downhill from the gas if there is one, and otherwise the lowest, preferring those without side reactions. Each saddle has a negative curvature in DFT, and was followed down on both sides. A lower path, or another reaction altogether, may exist.", "zero_point_terms": "They are harmonic, from the vibrations of 14 atoms at and around the reacting bonds, with all the others held. Each is for r²SCAN+rVV10's own states, and needn't suit a method whose value is between others.", "warnings": "The optimiser's points go through the program's interface for dynamics, which can warn of a trajectory's energy whenever the search jumps to an unrelated structure. A real change of electronic state at a given structure shows against its single point, and is then listed as a doubt."}, "known_errors": ["This sort of step missed our check against measurements. Against 4 measured apparent activation energies, of silanes with silica's OH and of water with Al–CH₃, with zero-point terms added, r²SCAN+rVV10 was off by 0.27 eV on average (31% of their mean size), and too low in 2. On the same structures the error was 0.26 eV (30%) in HSE06-D3(BJ), 0.28 eV (33%) in rev-vdW-DF2, 0.48 eV (56%) in RPBE. Of 5 differences over 0.3 eV between those cases, r²SCAN+rVV10 had the right sign in 3, and was off by 0.45 eV (55%) on average. One reference was measured in supercritical CO₂, and one is our slope through two measured rates. No barrier of a metal precursor, or on a nitride, was checked. As a rough test of energies, one molecule's ligand exchanges in r²SCAN+rVV10 released this share of a whole cycle's measured heat, which includes the film's condensation: 72% for Al₂O₃.", "In 97 random steps of this kind, searched with one potential, a second search with twice the tries found a path more than 0.1 eV lower, or one with no barrier, in 16, where barriers averaged 0.9 eV. Three slower ones hadn't ended, and neither search can find a mechanism that wasn't among its routes.", "On our structures, mostly of non-metals, VASP's single points repeated 133 of r²SCAN+rVV10's barriers to 0.008 eV on average (1% of their mean size), and 159 reaction energies to 0.012 eV (1%). A finer k-mesh moved such values by under 0.01 eV on average (under 1%), and by 0.17 eV at most.", "Energies are electronic ones, extrapolated to no smearing, with no zero-point, thermal or entropy terms and no spin–orbit coupling. They hold for this slab and coverage, and the slab's size wasn't varied for this case."], "reacting_bonds": {"site_and_mechanism": "at an OH bonded to one Hf and one Si, with that group's own hydrogen", "bonds_to_form": ["H98–O103"], "bonds_to_break": ["O97–H98"], "bonds_free_to_break_or_stay": ["Hf101–O103"]}, "outcome": "One saddle was found on the path. The path's largest rise is from the path's end to the products apart.", "values": [{"quantity": "barrier", "definition": "The energy of the saddle less that of the surface before the step.", "eV": {"r²SCAN+rVV10": 0.19, "HSE06-D3(BJ)": 0.2, "rev-vdW-DF2": 0.2, "RPBE": 0.34, "ωB97M-V": 0.23}, "agreement": "The slab's 4 methods with dispersion span 0.04 eV, or 21% of r²SCAN+rVV10's value.", "zero_point_term_to_add_eV": {"r²SCAN+rVV10": -0.1}}, {"quantity": "reverse barrier", "definition": "The energy of the saddle less that of the path's end.", "eV": {"r²SCAN+rVV10": 0.35, "HSE06-D3(BJ)": 0.33, "rev-vdW-DF2": 0.29, "RPBE": 0.21, "ωB97M-V": 0.45}, "agreement": "The slab's 4 methods with dispersion span 0.16 eV, or 46% of r²SCAN+rVV10's value.", "zero_point_term_to_add_eV": {"r²SCAN+rVV10": -0.15}}, {"quantity": "largest rise", "definition": "Each method's own largest rise from one state to a later one, between the reactants and the products, among the states that it calculated. In r²SCAN+rVV10 it's from the path's end to the products apart.", "eV": {"r²SCAN+rVV10": 0.74, "HSE06-D3(BJ)": 0.61, "rev-vdW-DF2": 0.62, "RPBE": 0.34, "ωB97M-V": 0.73}, "agreement": "The slab's 4 methods with dispersion span 0.13 eV, or 18% of r²SCAN+rVV10's value.", "zero_point_term_to_add_eV": {"r²SCAN+rVV10": -0.08}}, {"quantity": "reaction energy", "definition": "The energy of the products apart less that of the surface before the step. It's negative where the step releases energy. The surface after was relaxed from this path's end, and may not be in its lowest form.", "eV": {"r²SCAN+rVV10": 0.57, "HSE06-D3(BJ)": 0.48, "rev-vdW-DF2": 0.53, "RPBE": 0.29, "ωB97M-V": 0.51}, "agreement": "The slab's 4 methods with dispersion agree on the sign, and span 0.09 eV, or 16% of r²SCAN+rVV10's value. RPBE, without dispersion, has the same sign as r²SCAN+rVV10.", "zero_point_term_to_add_eV": {"r²SCAN+rVV10": -0.02}}, {"quantity": "reaction energy before anything leaves", "definition": "The energy of the path's end less that of the surface before the step.", "eV": {"r²SCAN+rVV10": -0.17, "HSE06-D3(BJ)": -0.13, "rev-vdW-DF2": -0.09, "RPBE": 0.13, "ωB97M-V": -0.22}, "agreement": "The slab's 4 methods with dispersion agree on the sign, and span 0.13 eV, or 76% of r²SCAN+rVV10's value. RPBE, without dispersion, has the opposite sign to r²SCAN+rVV10.", "zero_point_term_to_add_eV": {"r²SCAN+rVV10": 0.05}}, {"quantity": "desorption energy of what leaves", "definition": "The energy of the products apart less that of the path's end. It includes the surface's relaxation afterwards, and no barrier to it was searched for.", "eV": {"r²SCAN+rVV10": 0.74, "HSE06-D3(BJ)": 0.61, "rev-vdW-DF2": 0.62, "RPBE": 0.16, "ωB97M-V": 0.73}, "agreement": "The slab's 4 methods with dispersion agree on the sign, and span 0.13 eV, or 18% of r²SCAN+rVV10's value. RPBE, without dispersion, has the same sign as r²SCAN+rVV10.", "zero_point_term_to_add_eV": {"r²SCAN+rVV10": -0.08}}], "rate_constants": {"about": "log₁₀ of rates in s⁻¹ over one saddle at one site, by harmonic transition-state theory. Each takes its method's energies, and r²SCAN+rVV10's quantum vibrations of the atoms that the zero-point terms cover, with those under 50 cm⁻¹ raised to that. The spread is that of the methods with dispersion. It isn't the whole error, since tunnelling, other paths, anharmonic motion and the other atoms' entropy are left out. None is given where a barrier is too low for the theory, or from a molecule that the method binds by under 3kT. They haven't been checked against measurements, and aren't rates of growth or etching.", "tables": [{"of": "From the surface before the step over the saddle. The products lie above this saddle, so the whole step can be far slower.", "rates": [{"celsius": 100, "log10_per_second": {"r²SCAN+rVV10": 11.1, "HSE06-D3(BJ)": 11.0, "rev-vdW-DF2": 11.0, "RPBE": 9.1, "ωB97M-V": 10.6}, "spread_in_decades": 0.5}, {"celsius": 200, "log10_per_second": {"r²SCAN+rVV10": 11.4, "HSE06-D3(BJ)": 11.3, "rev-vdW-DF2": 11.3, "RPBE": 9.8, "ωB97M-V": 11.0}, "spread_in_decades": 0.4}, {"celsius": 300, "log10_per_second": {"r²SCAN+rVV10": 11.6, "HSE06-D3(BJ)": 11.5, "rev-vdW-DF2": 11.5, "RPBE": 10.3, "ωB97M-V": 11.3}, "spread_in_decades": 0.3}, {"celsius": 400, "log10_per_second": {"r²SCAN+rVV10": 11.7, "HSE06-D3(BJ)": 11.6, "rev-vdW-DF2": 11.7, "RPBE": 10.6, "ωB97M-V": 11.5}, "spread_in_decades": 0.2}]}, {"of": "Backwards from the path's end over the saddle. The molecule can desorb instead, so this doesn't rank gases by how readily they react.", "rates": [{"celsius": 100, "log10_per_second": {"r²SCAN+rVV10": 10.2, "HSE06-D3(BJ)": 10.5, "rev-vdW-DF2": 11.1, "RPBE": null, "ωB97M-V": 8.9}, "spread_in_decades": 2.2}, {"celsius": 200, "log10_per_second": {"r²SCAN+rVV10": 10.8, "HSE06-D3(BJ)": 11.1, "rev-vdW-DF2": 11.5, "RPBE": null, "ωB97M-V": 9.8}, "spread_in_decades": 1.7}, {"celsius": 300, "log10_per_second": {"r²SCAN+rVV10": 11.2, "HSE06-D3(BJ)": 11.4, "rev-vdW-DF2": 11.8, "RPBE": null, "ωB97M-V": 10.4}, "spread_in_decades": 1.4}, {"celsius": 400, "log10_per_second": {"r²SCAN+rVV10": 11.5, "HSE06-D3(BJ)": 11.7, "rev-vdW-DF2": 12.0, "RPBE": null, "ωB97M-V": 10.8}, "spread_in_decades": 1.2}]}]}, "notes": ["A separate search over sites and conformers found no product of this equation alone that lies more than 0.05 eV below this path's."], "states": {"about": "All of these are r²SCAN+rVV10's, unless a key names another method. An atom's number is its place in the cell, and a bonded neighbour is any atom within about 1.3 times the sum of the covalent radii, which at a saddle can be a mere contact. Energies count from the surface before the step, with any arriving gas far away. An imaginary wavenumber is from DFT's curvature along a direction that the optimiser's model gave, so its size is a lower limit. Stiff vibrations are the harmonic ones above 1300 cm⁻¹, of the atoms around the reacting bonds alone. A slab's gap and edges are those of the whole thin slab at its k-points, surface states and underside included, so they aren't the material's own. Where a molecule has no bound empty level, its LUMO is a state of its box. The dipole is the whole cell's, and is positive where its positive end is on top.", "in_order": [{"state": "the surface before the step", "is": "a minimum", "energy_eV": 0.0, "lengths_Å": {"H98–O103": 4.3, "O97–H98": 0.98, "Hf101–O103": 1.92}, "stiff_vibrations_per_cm": [1476, 1492, 1497, 2985, 3049, 3063, 3340, 3805], "bonded_neighbours_Å": {"O97": "H98 0.98, Si74 1.61", "H98": "O97 0.98", "Hf101": "O108 1.90, O103 1.92, O113 2.02, O96 2.04, O99 2.40", "O103": "C102 1.40, Hf101 1.92"}, "bader_charges_e": {"O97": -1.49, "H98": 0.65, "Hf101": 2.67, "O103": -1.22}, "gap_eV": {"r²SCAN+rVV10": 5.11, "HSE06-D3(BJ)": 6.12}, "band_edges_from_the_vacuum_eV": {"r²SCAN+rVV10": {"highest_filled": -6.58, "lowest_empty": -1.48}, "HSE06-D3(BJ)": {"highest_filled": -7.41, "lowest_empty": -1.29}}, "dipole_e_Å": -0.12}, {"state": "the path's start", "is": "a minimum", "energy_eV": 0.02, "lengths_Å": {"H98–O103": 1.95, "O97–H98": 0.97, "Hf101–O103": 1.97}}, {"state": "the saddle", "is": "a saddle", "energy_eV": 0.19, "lengths_Å": {"H98–O103": 1.26, "O97–H98": 1.16, "Hf101–O103": 2.08}, "angles_deg": {"O97–H98–O103": 141, "Hf101–O103–H98": 82}, "imaginary_wavenumber_per_cm": 607, "stiff_vibrations_per_cm": [1480, 1496, 1500, 1793, 2999, 3074, 3091, 3818], "bonded_neighbours_Å": {"O97": "H98 1.16, Si74 1.60, Hf101 2.31", "H98": "O97 1.16, O103 1.26, Hf101 2.27", "Hf101": "O108 1.90, O96 1.96, O113 2.01, O103 2.08, O97 2.31, O99 2.52, H98 2.27", "O103": "H98 1.26, C102 1.42, Hf101 2.08"}, "bader_charges_e": {"O97": -1.54, "H98": 0.65, "Hf101": 2.71, "O103": -1.23}, "gap_eV": {"r²SCAN+rVV10": 5.58, "HSE06-D3(BJ)": 6.61}, "dipole_e_Å": 0.07, "other_bonds_since_the_reactants": "O97–Hf101 formed"}, {"state": "the path's end", "is": "a minimum", "energy_eV": -0.17, "lengths_Å": {"H98–O103": 0.97, "O97–H98": 2.03, "Hf101–O103": 2.27}, "bonded_neighbours_Å": {"O97": "Si74 1.59, Hf101 2.05", "H98": "O103 0.97", "Hf101": "O108 1.93, O96 1.95, O113 2.02, O97 2.05, O103 2.27, O99 2.48", "O103": "H98 0.97, C102 1.45, Hf101 2.27"}, "bader_charges_e": {"O97": -1.55, "H98": 0.62, "Hf101": 2.73, "O103": -1.17}, "gap_eV": {"r²SCAN+rVV10": 5.46, "HSE06-D3(BJ)": 6.45}, "dipole_e_Å": 0.25, "other_bonds_since_the_reactants": "O97–Hf101 formed"}, {"state": "the surface after the step", "is": "a minimum", "stiff_vibrations_per_cm": [3748], "bonded_neighbours_Å": {"O97": "Si74 1.59, Hf101 1.97", "Hf101": "O108 1.89, O96 1.95, O97 1.97, O113 2.01, O99 2.40"}, "bader_charges_e": {"O97": -1.52, "Hf101": 2.7}, "gap_eV": {"r²SCAN+rVV10": 5.48, "HSE06-D3(BJ)": 6.52}, "band_edges_from_the_vacuum_eV": {"r²SCAN+rVV10": {"highest_filled": -7.01, "lowest_empty": -1.53}, "HSE06-D3(BJ)": {"highest_filled": -7.86, "lowest_empty": -1.33}}, "dipole_e_Å": -0.1, "other_bonds_since_the_reactants": "O97–Hf101 formed"}, {"state": "the leaving gas", "is": "a molecule of CH₄O", "lengths_Å": {"H98–O103": 0.96}, "stiff_vibrations_per_cm": [1375, 1475, 1495, 1509, 2987, 3036, 3115, 3831], "bonded_neighbours_Å": {"H98": "O103 0.96", "O103": "H98 0.96, C102 1.42"}, "bader_charges_e": {"H98": 0.56, "O103": -1.11}, "homo_lumo_gap_eV": {"r²SCAN+rVV10": 6.43, "HSE06-D3(BJ)": 7.07}}]}, "structures": {"about": "Positions in Å of the reacting groups and the atoms that hold them, with the vacuum along +z. The slab is periodic in its plane, so two bonded atoms may be printed a cell apart. The minima and saddles are r²SCAN+rVV10's.", "the path's start": "Si74 7.46 1.75 14.83; O96 8.25 5.10 15.58; O97 7.70 2.57 16.21; H98 7.07 2.59 16.95; O99 11.10 5.28 15.81; Hf101 9.02 4.31 17.21; C102 7.03 4.24 19.63; O103 7.55 3.77 18.42; H104 7.62 5.08 20.02; H105 6.00 4.59 19.49; H106 7.02 3.44 20.38; O108 9.61 5.78 18.26; O113 10.49 2.93 17.30", "the saddle": "Si74 7.51 1.75 14.86; O96 8.25 5.20 15.61; O97 7.87 2.57 16.18; H98 7.35 2.87 17.17; O99 11.04 5.31 15.81; Hf101 9.14 4.27 17.09; C102 6.53 4.29 18.88; O103 7.54 3.56 18.20; H104 6.98 4.93 19.63; H105 5.97 4.92 18.18; H106 5.84 3.60 19.36; O108 9.53 5.64 18.33; O113 10.66 2.96 17.24", "the path's end": "Si74 7.58 1.75 14.87; O96 8.22 5.31 15.65; O97 8.00 2.59 16.15; H98 6.68 3.35 17.50; O99 10.96 5.34 15.82; Hf101 9.10 4.13 16.93; C102 6.33 5.18 18.23; O103 7.14 3.99 18.06; H104 6.93 5.88 18.80; H105 6.09 5.62 17.26; H106 5.43 4.92 18.78; O108 9.52 5.17 18.50; O113 10.71 2.91 17.09"}, "run_times": ["search for the lowest product with the learned potential PET-MAD and D3(BJ), 2 runs (116 to 122 atoms): 716 to 1,048 s each on 16 vCPUs (AMD EPYC).", "first guesses at the step's saddles with the learned potential PET-MAD and D3(BJ), 2 runs (116 to 122 atoms): 780 to 837 s each on 16 vCPUs (AMD EPYC).", "relaxations with a learned potential, and not DFT, 2 runs (110 to 116 atoms): 24 to 31 s each on one shared H100.", "checks of the proposed structures with the learned potential PET-MAD and D3(BJ), 3 runs (116 to 122 atoms): 70 to 305 s each on 8 vCPUs (AMD EPYC, Intel Xeon).", "r²SCAN+rVV10 relaxation in our DFT code, with the learned potential PET-MAD choosing the steps, 12 runs (101 to 116 atoms): 30 to 303 s each on 16 vCPUs (AMD EPYC, Intel Xeon).", "r²SCAN+rVV10 single point in our DFT code, with a search for lower electronic states, 17 runs (101 to 116 atoms): 40 to 211 s each on 16 vCPUs (AMD EPYC, Intel Xeon).", "r²SCAN+rVV10 relaxation of a molecule in our DFT code, with the learned potential PET-MAD choosing the steps (21 atoms): 103 s on 16 vCPUs (AMD EPYC).", "r²SCAN+rVV10 single point of a molecule in our DFT code, with a search for lower electronic states (21 atoms): 54 s on 16 vCPUs (AMD EPYC).", "search for the step's paths with the learned potential PET-MAD and D3(BJ) (116 atoms): 3,902 s on 16 vCPUs (AMD EPYC).", "searches for saddles and their ends with a learned potential, and not DFT, 3 runs (116 atoms): 36 to 311 s each on one shared H100.", "turning groups about their bonds, with no energies: 4 s on 4 vCPUs (AMD EPYC).", "r²SCAN+rVV10 search for saddles and their ends in our DFT code, with the learned potential PET-MAD choosing the steps (116 atoms): 1,054 s on 16 vCPUs (AMD EPYC).", "r²SCAN+rVV10 relaxation of a molecule in our DFT code, with the learned potential PET-MAD choosing the steps, 2 runs (6 atoms): 23 to 35 s each on 8 vCPUs (AMD EPYC).", "r²SCAN+rVV10 single point of a molecule in our DFT code, with a search for lower electronic states, 2 runs (6 atoms): 22 to 26 s each on 8 vCPUs (AMD EPYC).", "rev-vdW-DF2 single point of a molecule in our DFT code, with a search for lower electronic states (6 atoms): 18 s on 8 vCPUs (AMD EPYC).", "RPBE single point of a molecule in our DFT code, with a search for lower electronic states (6 atoms): 10 s on 8 vCPUs (AMD EPYC).", "HSE06-D3(BJ) single point of a molecule in our DFT code, with a search for lower electronic states (6 atoms): 18 s on 8 vCPUs (AMD EPYC).", "ωB97M-V single point of a molecule in our DFT code, with a search for lower electronic states (6 atoms): 59 s on 8 vCPUs (AMD EPYC).", "rev-vdW-DF2 single point in our DFT code, with a search for lower electronic states (116 atoms): 41 s on 16 vCPUs (AMD EPYC).", "RPBE single point in our DFT code, with a search for lower electronic states (116 atoms): 27 s on 16 vCPUs (AMD EPYC).", "HSE06-D3(BJ) single point in our DFT code, with a search for lower electronic states (116 atoms): 12 s on one H200.", "ωB97M-V single point in our DFT code, with a search for lower electronic states (116 atoms): 31 s on one H200.", "rev-vdW-DF2 single points on 3 structures in our DFT code, with a search for lower electronic states (116 atoms): 123 s on 16 vCPUs (AMD EPYC).", "RPBE single points on 3 structures in our DFT code, with a search for lower electronic states (116 atoms): 74 s on 16 vCPUs (AMD EPYC).", "HSE06-D3(BJ) single points on 3 structures in our DFT code, with a search for lower electronic states (116 atoms): 33 s on one H200.", "ωB97M-V single points on 3 structures in our DFT code, with a search for lower electronic states (116 atoms): 74 s on one H200.", "r²SCAN+rVV10 force constants by finite differences in our DFT code, 4 runs (110 to 116 atoms): 387 to 765 s each on 16 vCPUs (AMD EPYC).", "r²SCAN+rVV10 force constants by finite differences in our DFT code (6 atoms): 140 s on 8 vCPUs (AMD EPYC)."]}